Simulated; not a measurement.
{"formula": "Na2PdCl6", "space_group": "P2_1/c", "property": "band gap", "method": {"name": "HSE06, without phonons or spin–orbit coupling, but for the values that name the coupling", "program": "dft", "known_error": "We have no test on such crystals, and in our tests on nine compounds of Pd, Pt or Ir without moments, none an oxide, fluoride or chloride, HSE06 missed the measured gap by 0.3 eV on average, either way."}, "notes": ["If this gap lies between the filled and the empty d levels of Pd, excitations within that shell can absorb light far below it.", "Coordinates of k are in the reciprocal axes of the conventional cell."], "values": {"band_gap_eV": 2.73, "gap_type": "indirect", "valence_top_at": "zone-boundary point k = (0.5, 0, 0)", "conduction_bottom_at": "zone-boundary point k = (0.5, 0.5, −0.5)", "least_direct_gap_eV": 2.78, "least_direct_gap_at": "Γ", "band_gap_with_spin_orbit_eV": 2.73}, "structure": {"cell": {"a": 6.515, "b": 6.824, "c": 11.304, "beta": 124.05}, "sites": [["Na", "4e", 0.2872, 0.0885, 0.7593], ["Pd", "2a", 0, 0, 0], ["Cl", "4e", 0.13, 0.0202, 0.2383], ["Cl", "4e", 0.2277, 0.7119, 0.0497], ["Cl", "4e", 0.343, 0.1854, 0.0533]], "relaxed_in": "r²SCAN", "starting_structure": "a calculated one from the Alexandria database"}, "ground_state": {"method": "r²SCAN", "program": "dft", "energy_above_hull_meV_per_atom": 0, "band_gap_eV": 1.77, "magnetic_order": "none"}, "notes_on_the_results": {"notes": ["Spin–orbit coupling doesn't change the gap in r²SCAN on this structure, and so is taken not to change HSE06's."]}, "run_times": {"this_property": ["HSE06 single point with band energies (18 atoms, 24 k-points, bands at 6 k-points): 41 s on 16 vCPUs (Intel Xeon).", "r²SCAN+SOC single point with band energies (18 atoms, 24 k-points, with a search for the band edges over many further k-points): 27 s on 16 vCPUs (Intel Xeon).", "Together these used 18 vCPU-minutes.", "Of these, the runs added for a study of the band edges with spin–orbit coupling (methods run: r²SCAN+SOC) used 7.2 vCPU-minutes.", "A calculation may also rest on runs that weren't added for it."]}}